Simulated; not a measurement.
{"formula": "Ti5MoZn4", "space_group": "P4/mmm", "property": "plasma frequency and Fermi velocity", "method": {"name": "r²SCAN", "program": "The DFT code and BoltzTraP2 26.3.1", "known_error": "In our tests on 28 metals, its plasma frequencies missed the measured ones by 13% in the median and were mostly too high, most of all in the magnets Fe and FeSn, at 1.7 and 2.6 times the measured."}, "notes": ["BoltzTraP2 interpolated the bands from 336 irreducible k-points. The sums over the Fermi surface are at 300 K, without spin–orbit coupling, averaged over magnetic domains. The plasma frequency is Drude's, unscreened. All electrons are taken to have one mean free path λ, which isn't calculated. Correlations that make electrons heavier are left out.", "These are the figures of the magnetic order that is given, and can change much with that order."], "caution": "The crystal's structure or ground state is in some doubt; see the notes after the results.", "values": {"plasma_frequency_eV": 2.56, "rms_fermi_velocity_1e5_m_per_s": 2.71, "resistivity_times_mean_free_path_1e-16_ohm_m2": 21.7, "lowest_plasma_frequency_eV": 1.57, "highest_plasma_frequency_eV": 2.93, "resistivity_times_mean_free_path_along_best_axis_1e-16_ohm_m2": 16.8, "resistivity_times_mean_free_path_along_worst_axis_1e-16_ohm_m2": 52.4}, "structure": {"cell": {"a": 3.185, "c": 15.328}, "sites": [["Ti", "1a", 0, 0, 0], ["Ti", "2g", 0, 0, 0.1994], ["Ti", "2g", 0, 0, 0.4042], ["Mo", "1d", 0.5, 0.5, 0.5], ["Zn", "2h", 0.5, 0.5, 0.0992], ["Zn", "2h", 0.5, 0.5, 0.3017]], "relaxed_in": "r²SCAN", "starting_structure": "a calculated one from the Alexandria database"}, "ground_state": {"method": "r²SCAN", "program": "dft", "energy_above_hull_meV_per_atom": 19, "magnetic_order": "antiferromagnetic"}, "notes_on_the_results": {"notes": ["The plasma frequency is 2.93 eV in the ab plane and 1.57 along c, with a root mean square of 2.56. On their own k-mesh, these sums have 0.53 states per eV and atom at the Fermi level.", "The resistivity times λ is 16.8 × 10⁻¹⁶ Ω m² in the ab plane and 52.4 along c, with a harmonic mean of 21.7.", "The remaining notes are on the crystal's structure and ground state.", "Only some starts reach its moments, and DFT often gives such a metal moments that the real one lacks, so this one's may not be real.", "In its magnetic order, a distortion strains the crystal by up to 0.7%, which is averaged out in the structure that is given."]}, "run_times": {"this_property": ["r²SCAN single point with band energies, 5 runs (20 atoms, 288 k-points, spin-polarised): from 54 s (bands at 60 k-points) to 2.0 min (bands at 336 k-points) on 16 vCPUs (AMD EPYC), summing to 7.4 min.", "BoltzTraP2, band interpolation and Boltzmann transport, 3 runs (20 atoms, 24 bands): from 5 s (60 irreducible k-points) to 6 s (336 irreducible k-points) on 4 vCPUs (AMD EPYC), summing to 16 s.", "Together these used 2.0 vCPU-hours."]}}